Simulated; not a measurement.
{"material": "amorphous Ge₂₃As₁₈Se₄₁Te₁₈", "nominal_atomic_percent": {"As": 18.0, "Ge": 23.0, "Se": 41.0, "Te": 18.0}, "how_its_cells_were_made": "A learned potential (a NEP) cooled 6 melts of about 100 atoms (starting temperature 1200 K) at 0.7 K/ps, under 0.3 GPa, and another, PET-MAD, annealed them. VASP, in r²SCAN+rVV10 without spin, then relaxed each glass's atoms and volume at 0 K. The melts were cooled under a load, which was chosen to bring six trial glasses near their measured densities. So fast a quench leaves more disorder than a real glass has, and the composition may really crystallise or unmix.", "cell": "Number 1 of 6. One cell's values scatter about the glass's.", "atoms_in_the_cell": {"As": 18, "Ge": 23, "Se": 41, "Te": 18}, "structure": {"method": "A learned potential's quench, last relaxed in r²SCAN+rVV10 by our DFT code.", "cubic_cell_side_angstrom": 14.536, "positions_angstrom": {"As": [[7.63, 11.73, 13.85], [11.9, 14.13, 10.15], [0.38, 5.74, 13.88], [0.22, 13.85, 13.16], [8.82, 6.09, 0.46], [6.94, 9.78, 0.72], [5.64, 4.3, 6.4], [12.05, 1.88, 9.13], [5.07, 12.15, 4.15], [6.96, 11.82, 5.77], [0.0, 1.79, 9.23], [4.57, 9.77, 3.53], [4.86, 9.64, 13.88], [3.45, 3.47, 3.71], [7.34, 7.84, 5.58], [14.25, 11.06, 10.91], [11.3, 12.3, 14.3], [0.76, 1.81, 6.85]], "Ge": [[13.05, 7.51, 4.5], [11.68, 8.75, 10.53], [7.09, 4.76, 3.26], [12.32, 4.07, 4.33], [7.47, 2.56, 10.78], [10.61, 0.71, 5.54], [4.47, 12.53, 11.26], [5.14, 3.3, 11.4], [1.92, 8.97, 6.09], [6.74, 5.47, 8.3], [5.87, 12.98, 0.44], [13.51, 12.99, 0.6], [14.02, 7.31, 8.38], [6.98, 5.17, 13.59], [1.62, 10.05, 9.62], [11.36, 1.03, 1.99], [10.79, 13.41, 8.04], [12.47, 10.11, 2.28], [12.19, 5.19, 10.86], [0.35, 2.23, 0.43], [5.22, 8.98, 5.78], [3.63, 1.98, 8.34], [5.68, 2.31, 0.97]], "Se": [[11.23, 6.15, 5.01], [11.15, 2.94, 6.05], [1.27, 11.75, 12.59], [14.48, 10.97, 1.4], [10.38, 6.74, 10.6], [7.82, 3.18, 1.66], [12.09, 7.94, 1.37], [5.86, 2.19, 7.58], [7.8, 4.04, 5.39], [0.03, 4.01, 4.66], [13.49, 9.05, 12.05], [12.27, 13.65, 6.16], [12.4, 9.01, 8.23], [1.32, 10.83, 7.36], [3.83, 10.23, 10.36], [13.96, 6.91, 2.38], [4.83, 5.37, 3.01], [7.72, 7.64, 7.98], [13.5, 5.05, 8.88], [4.62, 1.52, 2.92], [8.32, 9.91, 4.94], [13.39, 14.45, 2.51], [3.66, 7.5, 6.71], [3.88, 11.69, 0.36], [10.5, 11.34, 1.84], [2.27, 3.67, 7.33], [5.56, 10.75, 7.33], [9.62, 0.35, 3.46], [6.66, 11.26, 11.72], [9.05, 0.33, 7.27], [1.46, 7.65, 9.59], [11.73, 2.9, 11.3], [6.13, 0.59, 13.93], [8.03, 6.84, 2.59], [12.64, 9.82, 4.66], [2.53, 0.11, 7.44], [12.73, 6.15, 12.97], [0.36, 7.02, 6.07], [2.18, 9.81, 3.89], [6.77, 12.96, 2.65], [3.48, 1.74, 10.71]], "Te": [[2.21, 0.3, 14.51], [10.35, 0.17, 14.28], [7.77, 14.51, 10.72], [14.36, 13.72, 9.29], [8.64, 8.43, 13.74], [4.78, 5.63, 10.12], [5.83, 13.57, 9.02], [8.74, 4.05, 9.09], [3.37, 8.02, 0.77], [8.66, 3.24, 12.97], [6.67, 7.17, 11.84], [11.56, 3.62, 1.86], [9.94, 10.65, 10.82], [4.38, 4.17, 13.98], [1.12, 3.58, 12.66], [2.26, 7.33, 12.84], [9.64, 11.05, 8.16], [2.01, 4.09, 1.61]]}}, "density": {"method": "The volume that VASP's r²SCAN+rVV10 gave after the learned potential's quench.", "known_error": "It was about 4% under the measured density in 32 chalcogenide glasses and films.", "g_per_cm3": 4.62}, "thermal_conductivity": {"method": "Calculated by the harmonic theory of Allen and Feldman, in r²SCAN+rVV10 without spin, by our plane-wave PAW DFT code. That relaxed the cell's atoms again at its volume, to 0.003 eV/Å, and found its force constants by perturbation theory, at 300 eV and Γ. They were interpolated to 4×4×4 wavevectors, with the long-ranged forces of the Born charges. A mode's diffusivity sums its couplings to the others by the heat flux, and we gave that sum's delta function a Gaussian's standard deviation of 0.37 meV, which is four spacings of the lower half of the modes. The modes have Bose–Einstein statistics, and the structure is frozen at every temperature. Anharmonicity, the long free paths of sound waves, any electrons' heat and a film's interfaces are left out.", "known_error": "It usually reads low, and it failed its check on changes. For about 35 chalcogenide glasses and films at room temperature, it gave a median of about 0.75 of the measured value, and 0.6 to 1.15 for eight in ten. Most bulk selenides read about 0.7, as did Ge₂Sb₂Te₅, the best-measured film, while one laboratory's films and two Te-rich glasses mostly read high. It followed the changes among bulk Ge–Ga–Se glasses, but among like tellurides it did worse than assuming none. Other temperatures are unchecked, and many such glasses soften or crystallise below 600 K.", "at_300_k_w_per_m_k": 0.123, "along_x_y_and_z_at_300_k_w_per_m_k": [0.0977, 0.144, 0.128], "by_temperature_w_per_m_k": {"100 K": 0.113, "150 K": 0.119, "200 K": 0.121, "250 K": 0.123, "300 K": 0.123, "400 K": 0.124, "500 K": 0.124, "600 K": 0.124}}, "dielectric_response": {"method": "Perturbation theory in r²SCAN+rVV10 by our DFT code, on one shifted k-point, with the ions' part from the harmonic modes at Γ. One soft mode can dominate that part in a cell.", "known_error": "These weren't checked against measurements, and defect levels in a quenched cell's gap can inflate them. In 99 chalcogenide cells the electronic constant was a median 6% above that of a method in VASP, and the static one 9%.", "electronic_dielectric_constant": 9.14, "static_dielectric_constant": 14.3, "mean_born_charges_e": {"As": 0.68, "Ge": 2.19, "Se": -1.28, "Te": -0.57}}, "run_times": ["r²SCAN+rVV10 relaxation, perturbation theory with a field and Allen–Feldman sums in our DFT code (100 atoms): 1,254 s on 16 vCPUs (AMD EPYC)."]}